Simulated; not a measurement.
{"what": "The passage of one O₂ molecule from the gas through graphene with a divacancy whose 4 rim atoms are replaced by N.", "series": ["Gases through graphene with a divacancy whose 4 rim atoms are replaced by N (the gas changes)", "O₂ through openings in graphene (the opening changes)"], "method": "Plane-wave PAW DFT in VASP 6.6.1, with Gaussian smearing of 0.05 eV, and a correction of the energy for the cell's dipole. Structures, and every value that names no other method, are from r²SCAN+rVV10 on a shifted 2×2 k-mesh, at its own lattice constant. Structures, paths and vibrations are on quicker settings (450 eV, coarser grids and softer datasets), and the values under energies are single points at 500 eV. At each minimum and top the next lower total moment was tried too. So was the next higher, if the free guest and the empty sheet have that much, if moments were opposed, or if the gap for turning a spin was under 1.2 eV. Where a low-lying state had two or more unpaired electrons on separate atoms, one start with those opposed was tried as well. The values of HSE06+D3(BJ), rev-vdW-DF2, RPBE+D3(0) are single points at those structures, from r²SCAN+rVV10's lowest spin state and any of another total within 0.4 eV, and not their own minima or saddles. D3 is added by the library dftd3, with no three-body term. Each value under energies includes the change that r²SCAN+rVV10 gave on a shifted 4×4 k-mesh. The periodic cell is neutral, with one guest, and the sheet free-standing, with no substrate or field. Spin is collinear, with no spin–orbit coupling. Energies are static, with no zero-point or thermal terms, except where they say so.", "search": "The learned potential PET-MAD-S 1.6 proposed the structures. It relaxed the gas from 36 random places and turns within the sheet, each at a fixed height and within 2.1 Å of the defect's middle, and from ten above it. From 1 of the lowest of those in which the gas and the sheet stayed whole, it pulled the gas out to both sides, which gave 1 whole way through. r²SCAN+rVV10 followed the lowest from end to end, by our own optimiser: each image was relaxed across the path, with a spring to its proposed place, and the saddles of any highest humps were then converged with no spring. A saddle's order was tested only in the gas's own vibrations. Minima were relaxed in r²SCAN+rVV10 with every atom free and the cell fixed. No way was tried on which the gas comes out in pieces or changes atoms with the sheet, and reactions weren't searched for, so a lower route or minimum may exist.", "lab_check": "This kind missed four of its five marks against measurements, in r²SCAN+rVV10, one of them only for want of two rates. The barriers out of bilayer silica's cage for Ar, Kr and Xe are 1% under, 11% over and 22% over those that we infer from release temperatures on Ru (Zhong et al., Adv. Funct. Mater. 29, 1806583), so their rise from Ar to Xe is 57% too steep. Ten wells on graphene are 19% deeper in all than values scaled from graphite's, and neon's twice as deep. Three wells' heights are within 4%. Of twelve measured limits on rates through perfect sheets, ten are met, and for two we have no rate. We found no measured barrier for a known vacancy, boundary or hole, so those are unchecked.", "known_errors": "The search can miss a lower path or minimum. Eight random cases were searched again, harder and from another seed: seven gave the same within 2 meV, and one a top 16% higher. In cells 1.8 times as large, three cases on graphene and h-BN had tops and wells within 7%. The other functionals are at the main one's lattice constant, so part of their spread is strain. In graphene and h-BN, RPBE gains about 0.8 eV for each Å by which the sheet's bonds lengthen in all, which can be most of a low barrier, and rev-vdW-DF2 a third of that. On the chalcogenides that turns the relaxations' noise into up to 0.01 eV, or all of helium's well. ", "definitions": "Energies count from the free, relaxed gas and the empty sheet, unless they say otherwise. The path runs from above the sheet to below it. A height is that of the gas's centre of mass over the sheet's middle plane, as that lies about the opening. A well is a minimum in which the gas is whole, and none of its atoms lies within 1.2 times their covalent radii's sum of one of the sheet's. A minimum that fails that test counts as bonded, but for a noble gas's. The energy that is simply called the well's is that of the lowest before the path's first hump, or where the faces are alike, of any deeper one after its last, whose mirror image would come first. One within the opening is any between the first and last humps, and can lie outside the sheet. The contacts are the shortest, and the tightest for the atoms' covalent radii, and needn't be whole shells. An element's widening is the mean move, away from the gas and within the sheet's plane, of its atom that is nearest to the gas and any up to 0.3 Å further. A tilt is the angle of the molecule's axis from the upward normal.", "empty_sheet": {"cell": "C66N4", "lattice_constant_A": 2.456, "faces_are_alike": true, "widest_straight_channel_radius_to_the_nuclei_A": 1.91, "buckling_A": 0.31, "cell_moment_muB": 0, "about": "It was relaxed from the lowest form that an earlier search, in our DFT code, had found from starts near the plain cut. One whose atoms have hopped to other sites could be lower.", "largest_move_as_the_opening_relaxed_A": 0.17}, "free_gas": {"bonds_A": ["O–O 1.223"], "moment_muB": {"r²SCAN+rVV10": 2.0, "HSE06+D3(BJ)": 2.0, "rev-vdW-DF2": 2.0, "RPBE+D3(0)": 2.0}}, "outcome": "In r²SCAN+rVV10 the path changes its total spin on the way, which the top and any rate assume it does freely. The gas bonds to the opening on its way, so it may stay there, and block it or react further, instead of passing. On the way one of the gas's own bonds stretches to 2.6 Å, and then forms again. The search met a minimum in which the gas has broken, 0.06 eV under the free gas in r²SCAN+rVV10, which includes any change in the sheet's own form.", "energies": {"top_over_the_free_gas_eV": {"r²SCAN+rVV10": 2.54, "HSE06+D3(BJ)": 2.97, "rev-vdW-DF2": 2.25, "RPBE+D3(0)": 2.73}, "well_over_the_free_gas_eV": {"r²SCAN+rVV10": -0.161, "HSE06+D3(BJ)": -0.11, "rev-vdW-DF2": -0.144, "RPBE+D3(0)": -0.107}, "bonded_minimum_over_the_free_gas_eV": {"r²SCAN+rVV10": -0.059, "HSE06+D3(BJ)": 0.319, "rev-vdW-DF2": -0.392, "RPBE+D3(0)": -0.035}, "top_over_the_well_eV": {"r²SCAN+rVV10": 2.7, "HSE06+D3(BJ)": 3.08, "rev-vdW-DF2": 2.4, "RPBE+D3(0)": 2.84}}, "agreement": {"top_over_the_free_gas": "The 4 functionals span 0.72 eV (28% of r²SCAN+rVV10's value), and agree on the sign.", "well_over_the_free_gas": "The 4 functionals span 0.054 eV (34% of r²SCAN+rVV10's value), and agree on the sign."}, "the_gas's_vibrations_per_cm": {"about": "Harmonic, with the sheet held still, and negative where imaginary. Those under about 100 are within the noise.", "free": [1645], "at_the_top": [88, 311, 348, 408, 753], "along_the_path": 597}, "what_zero_point_energy_would_add_to_the_top_eV": 0.016, "well_before_the_top": {"height_A": 2.67, "from_the_axis_A": 0.18, "tilt_degrees": 83, "own_bonds_A": ["O–O 1.223"], "closest_contacts_A": ["O to N 3.06", "O to N 3.09", "O to N 3.12", "O to N 3.16", "O to C 3.25", "O to C 3.29"], "bader_charge_e": -0.02, "largest_move_of_a_sheet_atom_A": 0.02, "cell_moment_muB": {"r²SCAN+rVV10": 2.0, "HSE06+D3(BJ)": 2.0, "rev-vdW-DF2": 2.0, "RPBE+D3(0)": 2.0}}, "bonded_minimum": {"height_A": 0.0, "from_the_axis_A": 0.97, "tilt_degrees": 16, "own_bonds_A": ["O–O 2.601"], "closest_contacts_A": ["O to N 1.26", "O to N 1.26"], "bader_charge_e": -0.99, "largest_move_of_a_sheet_atom_A": 0.78, "cell_moment_muB": 0}, "top_of_the_path": {"height_A": 0.01, "from_the_axis_A": 1.15, "tilt_degrees": 0, "own_bonds_A": ["O–O 2.357"], "closest_contacts_A": ["O to N 1.37", "O to N 1.37"], "bader_charge_e": -0.9, "widening_A": {"N": -0.11}, "largest_move_of_a_sheet_atom_A": 0.19, "cell_moment_muB": {"r²SCAN+rVV10": 2.0, "HSE06+D3(BJ)": 2.0, "rev-vdW-DF2": 2.0, "RPBE+D3(0)": 2.0}, "energy_of_deforming_the_sheet_alone_eV": 0.91}, "path": {"about": "In r²SCAN+rVV10 on the quicker settings and the coarser mesh, with the smearing's entropy. Here energies count from the first image, in which the gas is already near the sheet, at about -0.09 eV from the free gas. The images include the saddles that were climbed. The others are only roughly relaxed, on springs, and can lie a few per cent over those. Of two humps that mirror each other only one was climbed.", "images_height_A": [3.52, 2.89, 2.31, 1.92, 1.33, 1.46, 1.56, 1.23, 0.76, 0.25, -0.32, -0.23, 0.01, 0.23, 0.29, -0.24, -0.76, -1.23, -1.53, -1.59, -1.63, -2.26, -2.89, -3.52], "images_eV": [0.0, -0.04, 0.09, 0.44, 2.61, 2.48, 1.99, 1.49, 0.79, 0.12, 0.21, 2.54, 2.56, 2.54, 0.24, 0.11, 0.79, 1.5, 1.98, 2.04, 1.44, 0.09, -0.05, 0.0], "images_tilt_degrees": [88, 89, 87, 74, 74, 79, 72, 46, 28, 17, 16, 8, 0, 7, 20, 17, 28, 46, 72, 83, 81, 85, 87, 87], "images_cell_moment_muB": [2.0, 2.0, 2.0, 2.0, 0.0, 2.0, 0.0, 0.0, 0.0, 0.0, 0.0, 0.0, 2.0, 0.0, 0.0, 0.0, 0.0, 0.0, 0.0, 0.0, 2.0, 2.0, 2.0, 2.0], "saddles": [{"height_A": -0.23, "eV": 2.54, "is_a_crossing_of_the_states_of_muB": [0, 2]}, {"height_A": 0.01, "eV": 2.56}, {"height_A": 0.23, "eV": 2.54, "is_a_crossing_of_the_states_of_muB": [0, 2]}]}, "structures": {"about": "Cartesian positions in Å, from r²SCAN+rVV10, of the guest and then of 24 of the sheet's atoms about its way.", "cell": [[14.737, 0.0, 0.0], [-7.368, 12.762, 0.0], [0.0, 0.0, 14.0]], "empty": ["C -1.75 2.47 -0.07", "N -0.57 1.83 -0.16", "C -1.82 3.90 -0.04", "C 1.82 -3.90 0.04", "N 0.57 -1.83 0.15", "C 1.75 -2.47 0.07", "N 1.87 0.42 -0.16", "C 3.02 -0.28 -0.07", "C 0.58 2.49 -0.13", "C 1.87 1.75 -0.13", "C 0.62 3.92 -0.06", "C 2.99 -1.72 0.00", "C 4.23 -2.44 0.00", "C 4.29 0.38 -0.04", "C 3.08 2.50 -0.06", "C 4.31 1.79 -0.05", "C 3.08 3.91 -0.04", "C -3.08 -2.50 0.06", "C -3.02 0.28 0.07", "N -1.87 -0.42 0.15", "C -2.99 1.73 0.00", "C -0.62 -3.92 0.06", "C -1.87 -1.75 0.13", "C -0.58 -2.49 0.13"], "well_before_the_top": ["O -0.15 -0.40 2.75", "O 0.32 0.72 2.60", "C -1.75 2.47 -0.06", "N -0.57 1.83 -0.15", "C -1.82 3.90 -0.04", "C 1.82 -3.90 0.04", "N 0.57 -1.83 0.14", "C 1.75 -2.48 0.06", "N 1.87 0.42 -0.14", "C 3.02 -0.27 -0.06", "C 0.58 2.49 -0.12", "C 1.87 1.75 -0.12", "C 0.62 3.92 -0.06", "C 2.99 -1.73 0.00", "C 4.23 -2.44 0.00", "C 4.29 0.38 -0.04", "C 3.08 2.50 -0.06", "C 4.31 1.79 -0.04", "C 3.08 3.91 -0.04", "C -3.08 -2.50 0.06", "C -3.02 0.28 0.06", "N -1.87 -0.42 0.14", "C -2.99 1.73 0.00", "C -0.62 -3.92 0.06", "C -1.87 -1.75 0.12", "C -0.58 -2.49 0.11"], "bonded_minimum": ["O 1.01 -0.18 1.25", "O 0.66 -0.79 -1.25", "C -1.76 2.47 0.15", "N -0.60 1.83 0.35", "C -1.82 3.90 0.11", "C 1.82 -3.90 -0.10", "N 0.61 -1.88 -0.63", "C 1.80 -2.49 -0.19", "N 1.93 0.41 0.63", "C 3.06 -0.32 0.19", "C 0.56 2.48 0.34", "C 1.85 1.78 0.38", "C 0.62 3.91 0.18", "C 3.00 -1.73 0.00", "C 4.25 -2.45 0.00", "C 4.29 0.37 0.10", "C 3.07 2.48 0.19", "C 4.30 1.79 0.14", "C 3.07 3.90 0.11", "C -3.08 -2.49 -0.18", "C -3.02 0.29 -0.15", "N -1.88 -0.40 -0.35", "C -3.00 1.73 0.00", "C -0.62 -3.90 -0.19", "C -1.87 -1.73 -0.34", "C -0.62 -2.49 -0.38"], "top_of_the_path": ["O 1.15 0.08 1.18", "O 1.14 0.07 -1.17", "C -1.76 2.49 0.00", "N -0.59 1.85 0.00", "C -1.83 3.92 0.00", "C 1.83 -3.92 0.00", "N 0.60 -1.87 -0.01", "C 1.78 -2.50 0.00", "N 1.78 0.36 0.00", "C 3.07 -0.35 0.00", "C 0.56 2.52 0.00", "C 1.82 1.84 0.00", "C 0.62 3.94 0.00", "C 3.02 -1.75 0.00", "C 4.26 -2.46 0.00", "C 4.28 0.36 0.00", "C 3.05 2.49 0.00", "C 4.29 1.78 0.00", "C 3.07 3.92 0.00", "C -3.07 -2.49 0.00", "C -3.01 0.29 0.00", "N -1.86 -0.41 0.00", "C -3.00 1.74 0.00", "C -0.61 -3.91 0.00", "C -1.86 -1.73 0.00", "C -0.58 -2.48 0.00"]}, "run_times": ["r²SCAN+rVV10 relaxations of the perfect sheet's unit in VASP, at eight lattice constants (2 atoms): 292 s on 8 vCPUs (AMD EPYC).", "r²SCAN+rVV10 relaxation in VASP, with any trials of other spin states, 7 runs (70 to 72 atoms): 997 to 12,777 s each on 16 vCPUs (AMD EPYC, Intel Xeon).", "r²SCAN+rVV10 relaxation in VASP, with any trials of other spin states (2 atoms): 500 s on 8 vCPUs (AMD EPYC).", "a search for resting places and paths, by the learned potential PET-MAD-S 1.6 (72 atoms): 1,305 s on 8 vCPUs (AMD EPYC).", "r²SCAN+rVV10 relaxation of one image across its path, in VASP, 24 runs (72 atoms): 919 to 8,366 s each on 16 vCPUs (AMD EPYC, Intel Xeon).", "r²SCAN+rVV10 search for the lowest crossing of two spin states, in VASP, 5 runs (72 atoms): 8,983 to 18,905 s each on 16 vCPUs (AMD EPYC, Intel Xeon).", "r²SCAN+rVV10 search for a saddle in VASP, which didn't settle (72 atoms): 25,495 s on 16 vCPUs (AMD EPYC).", "r²SCAN+rVV10 search for a saddle in VASP, with the guest's vibrations and any trials of other spin states there (72 atoms): 13,549 s on 16 vCPUs (AMD EPYC).", "single points in VASP, with any trials of other spin states, by r²SCAN+rVV10, rev-vdW-DF2, RPBE+D3(0), 4 runs (70 to 72 atoms): 3,658 to 14,270 s each on 16 vCPUs (AMD EPYC, Intel Xeon).", "single points in VASP, with any trials of other spin states, by r²SCAN+rVV10, HSE06+D3(BJ), 4 runs (70 to 72 atoms): 1,982 to 9,473 s each on 32 vCPUs (AMD EPYC, Intel Xeon).", "single points in VASP, with any trials of other spin states, by r²SCAN+rVV10 (70 atoms): 1,453 s on 16 vCPUs (AMD EPYC).", "the guest's vibrations by finite differences, in r²SCAN+rVV10, in VASP (2 atoms): 1,235 s on 8 vCPUs (AMD EPYC).", "single points in VASP, with any trials of other spin states, by r²SCAN+rVV10, rev-vdW-DF2, RPBE+D3(0) (2 atoms): 596 s on 8 vCPUs (AMD EPYC).", "single points in VASP, with any trials of other spin states, by r²SCAN+rVV10, HSE06+D3(BJ) (2 atoms): 380 s on 8 vCPUs (AMD EPYC).", "single points in VASP, with any trials of other spin states, by r²SCAN+rVV10 (2 atoms): 155 s on 8 vCPUs (AMD EPYC)."]}